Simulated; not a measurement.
{"formula": "NpPt5Si", "space_group": "P4/mmm", "property": "electric field gradients and quadrupole couplings", "method": {"name": "r²SCAN", "program": "dft", "known_error": "These runs use the DFT code's usual PAW data, as the ground state did."}, "notes": ["The gradients are for atoms at rest. Vzz is the tensor's principal value of largest size. A site's number counts its element's sites in the structure's order.", "Spin–orbit coupling is left out, which can move the gradients at and beside Np and Pt. In our tests it moved some heavy elements' by next to nothing, and Bi's in Bi₂Se₃ by over half.", "The gradients are those of the magnetic state, whose order, uneven filling of the orbitals or slight distortion can give a site a gradient or an asymmetry that the structure's symmetry forbids. Where it makes a site's atoms differ, the largest is given.", "The remaining notes are on the crystal's structure and ground state.", "A partly filled 5f shell has several states in r²SCAN, and a calculation can end in one that is up to 0.1 eV per atom above the lowest, with another gap and another ranking of the magnetic orders. In our tests, r²SCAN's volumes for metals with moments on uranium, plutonium or americium ran from 6% too small to 15% too large.", "The ground state's moments on neptunium are the spins alone, without the orbital moments that spin–orbit coupling brings. The real moments on neptunium, and their order, may be quite different, and in many such metals they vanish.", "DFT can miss strong correlation in the 5f bands of neptunium, so the real states at the Fermi level may be quite different.", "r²SCAN can give a metal moments that are too large, or that the real one lacks, and can choose the wrong order."], "caution": "Some of these results are doubtful; see the notes after them.", "values": {"sites": {"Np": {"Vzz_1e21_V_per_m2": null}, "Pt1": {"Vzz_1e21_V_per_m2": -15.8, "asymmetry": 0.0, "Vzz_axis": "along c"}, "Pt2": {"Vzz_1e21_V_per_m2": -7.44, "asymmetry": 0.09, "Vzz_axis": "at right angles to c"}, "Si": {"Vzz_1e21_V_per_m2": 0.72, "asymmetry": 0.0}}}, "structure": {"cell": {"a": 4.06, "c": 7.154}, "sites": [["Np", "1a", 0, 0, 0], ["Pt", "1c", 0.5, 0.5, 0], ["Pt", "4i", 0, 0.5, 0.2999], ["Si", "1d", 0.5, 0.5, 0.5]], "relaxed_in": "r²SCAN", "starting_structure": "a guess, made by putting other elements into another crystal's structure, and relaxing or resizing it with learned potentials"}, "ground_state": {"method": "r²SCAN", "program": "dft", "energy_above_hull_meV_per_atom": 0, "magnetic_order": "antiferromagnetic", "kind_of_order_is_decided_in_this_method": false}, "notes_on_the_results": {"notes": ["In 10²¹ V/m², Vzz comes out as −3.74 (asymmetry 0.00) at Np. That isn't given as a value, since the f shell may be partly filled, and this calculation can't be relied on for which of its orbitals are filled.", "By Löwdin's projections in the DFT code, Pt1's d orbitals hold 8.92 electrons, and dxy + dx²−y² − (dxz + dyz)/2 − dz² is −0.04, with z along the axis of Vzz; Pt2's d orbitals hold 8.97 electrons, and dxy + dx²−y² − (dxz + dyz)/2 − dz² is +0.06, with z along the axis of Vzz. These counts move charge from anions to cations, so they compare only between sites with like neighbours, and to about 0.03 electron. A positive imbalance makes Vzz more positive, but uneven p orbitals, which aren't counted, often outweigh it.", "The gradient at Pt1 and Pt2 is what is left of large parts that cancel.", "At Si, a coarser mesh of k-points may change the gradient by up to a quarter, or by 0.04 × 10²¹ V/m² where it is small.", "We haven't compared a gradient at Pt1 and Pt2 with measurement, so the known error doesn't cover it.", "The remaining notes are on the crystal's structure and ground state.", "The magnetic order is undecided, since the lowest states are too close to rank with confidence.", "We don't give the band gap with spin–orbit coupling, which is in doubt."]}, "run_times": {"this_property": ["r²SCAN single point with electric field gradients (14 atoms, 768 k-points, spin-polarised): 3.6 min on 4 vCPUs (Intel Xeon).", "r²SCAN single point with electric field gradients on a coarser k-mesh as a check (14 atoms, 392 k-points, spin-polarised): 2.3 min on 4 vCPUs (Intel Xeon).", "r²SCAN single point (14 atoms, 392 k-points, spin-polarised): 21 s on 16 vCPUs (AMD EPYC).", "Together these used 29 vCPU-minutes."]}}